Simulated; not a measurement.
{"formula": "Sr5SnSe6", "space_group": "C2/m", "property": "Seebeck coefficient against doping and temperature", "of": {"carriers": "holes"}, "method": {"name": "Boltzmann equation at a constant relaxation time, on HSE06's bands with spin–orbit coupling, as our own script fitted them to its levels and r²SCAN's", "program": "The DFT code and BoltzTraP2 26.3.1", "known_error": "In our only tests with gaps over 1 eV in r²SCAN, on three oxides and TiCoSb, whose gaps reach 2.2 eV, it fell short of all 14 measured coefficients, typically by a third."}, "notes": ["BoltzTraP2 interpolated the bands from 445 k-points that symmetry leaves distinct, and misses further points near the edges by about 2 meV.", "Each mass is that of one parabolic band with as many holes and the same conductivity or Seebeck coefficient.", "The values without an axis are for grains of all orientations side by side. In so low a symmetry the axes are the conductivity's principal ones, which are found anew at each doping and temperature.", "While one sign of carrier conducts, the coefficient depends on how the relaxation time changes with energy, and not on its length. The second set of values has scattering in proportion to the density of states, which in doped crystals missed measurements by more, nearly always falling short, and sometimes had the wrong sign.", "The highest power factor is sought among the dopings of 10¹⁷ to 10²¹ per cm³ that give the coefficient the carriers' own sign, and leave the Fermi level within 0.5 eV of the gap.", "Doping only moves the Fermi level in the static crystal's bands, which is crude at 10²¹ per cm³. Phonon drag and polarons are left out, and whether the crystal can be so doped or so heated isn't calculated.", "The remaining notes are on the crystal's structure and ground state.", "The gap in r²SCAN+rVV10 is typically 20 to 30% too narrow, by our tests."], "values": {"net_doping_per_cm3": [1e+18, 1e+19, 1e+20, 1e+21], "seebeck_coefficient_microvolt_per_K": {"300 K": [674, 477, 283, 103], "600 K": [733, 534, 336, 134], "900 K": [747, 549, 350, 143]}, "seebeck_coefficient_with_scattering_by_density_of_states_microvolt_per_K": {"300 K": [589, 392, 209, 78], "600 K": [712, 514, 320, 150], "900 K": [777, 579, 383, 200]}, "seebeck_coefficient_by_axis_microvolt_per_K": {"best conducting": {"300 K": [661, 463, 269, 86], "600 K": [718, 520, 321, 120], "900 K": [736, 538, 338, 132]}, "second": {"300 K": [717, 519, 323, 128], "600 K": [756, 558, 359, 150], "900 K": [762, 564, 364, 154]}, "third": {"300 K": [658, 461, 267, 100], "600 K": [729, 531, 333, 136], "900 K": [748, 549, 350, 145]}}, "conductivity_over_relaxation_time_1e18_per_ohm_m_s": {"300 K": [0.012, 0.12, 1.1, 9.9], "600 K": [0.0091, 0.091, 0.9, 7.9], "900 K": [0.0073, 0.073, 0.72, 6.4]}, "conductivity_over_relaxation_time_by_axis_1e18_per_ohm_m_s": {"best conducting": {"300 K": [0.019, 0.19, 1.9, 14], "600 K": [0.013, 0.13, 1.3, 11], "900 K": [0.01, 0.1, 0.99, 8.4]}, "second": {"300 K": [0.0086, 0.086, 0.88, 10], "600 K": [0.0089, 0.089, 0.89, 8.7], "900 K": [0.0078, 0.078, 0.78, 7.2]}, "third": {"300 K": [0.0069, 0.069, 0.67, 5.2], "600 K": [0.005, 0.05, 0.49, 4.3], "900 K": [0.004, 0.04, 0.4, 3.5]}}, "fermi_level_below_the_valence_band_top_eV": {"300 K": [-0.13, -0.07, -0.01, 0.08], "600 K": [-0.33, -0.21, -0.09, 0.05], "900 K": [-0.54, -0.36, -0.18, 0.02]}, "conductivity_mass_in_electron_masses": {"300 K": [2.4, 2.4, 2.5, 2.8], "600 K": [3.1, 3.1, 3.1, 3.6], "900 K": [3.8, 3.9, 3.9, 4.4]}, "seebeck_mass_in_electron_masses": {"300 K": [4.1, 4.1, 4.1, 3.7], "600 K": [3.2, 3.2, 3.1, 2.6], "900 K": [2.4, 2.4, 2.3, 1.9]}, "highest_power_factor_over_relaxation_time_1e10_W_per_m_K2_s": {"300 K": 13, "600 K": 16, "900 K": 15}, "doping_at_that_power_factor_per_cm3": {"300 K": 4e+20, "600 K": 5e+20, "900 K": 6e+20}, "seebeck_coefficient_at_that_power_factor_microvolt_per_K": {"300 K": 166, "600 K": 189, "900 K": 197}, "gap_of_these_bands_eV": 2.68}, "structure": {"cell": {"a": 7.608, "b": 13.177, "c": 7.607, "beta": 109.46}, "sites": [["Sr", "2a", 0, 0, 0], ["Sr", "4g", 0, 0.3343, 0], ["Sr", "4h", 0, 0.1669, 0.5], ["Sn", "2d", 0, 0.5, 0.5], ["Se", "4i", 0.2522, 0, 0.7477], ["Se", "8j", 0.2479, 0.3349, 0.7483]], "relaxed_in": "r²SCAN+rVV10", "starting_structure": "a calculated one from the Alexandria database"}, "ground_state": {"method": "r²SCAN+rVV10", "program": "dft", "energy_above_hull_meV_per_atom": 24, "magnetic_order": "none"}, "notes_on_the_results": {"notes": ["The bands are r²SCAN's, corrected by a fit to HSE06's own levels at 38 k-points. Near the edges the fit misses a point that is left out of it by about 1 meV, on average.", "The bands have a gap of 2.68 eV, against a gap of 2.33 eV in r²SCAN with spin–orbit coupling.", "Within 0.3 eV of their top, the valence bands have maxima at the zone-boundary point k = (0, 0, 0.5) (one valley). Here k is in the reciprocal axes of the conventional cell. Valleys with a barrier of under 15 meV between them count as one."]}, "run_times": {"this_property": ["r²SCAN single point, 2 runs (12 atoms): 10 s (3×3×3 k-mesh) and 20 s (5×5×5 k-mesh) on 4 vCPUs (AMD EPYC).", "r²SCAN single point with band energies, 2 runs (12 atoms, 3×3×3 k-mesh): 9 s (bands at 61 k-points) and 12 s (bands at 73 k-points) on 16 vCPUs (AMD EPYC).", "r²SCAN single point with band energies (12 atoms, 3×3×3 k-mesh, bands at 15 k-points): 14 s on 4 vCPUs (AMD EPYC).", "r²SCAN+SOC single point with band energies, 8 runs (12 atoms, 3×3×3 k-mesh): from 10 s (bands at 9 k-points) to 2.4 min (bands at 85 k-points) on 16 vCPUs, summing to 6.8 min.", "Gaussian-process model of a hybrid's correction to the bands, 3 runs: 2 to 3 s each on 4 vCPUs (AMD EPYC), summing to 7 s.", "HSE06+SOC single point with band energies, 4 runs (12 atoms, 18 k-points, light settings): from 1.7 min (bands at 6 k-points) to 3.2 min (bands at 9 k-points) on 32 vCPUs (Intel Xeon), summing to 9.5 min.", "BoltzTraP2, band interpolation and Boltzmann transport (12 atoms, 9 bands, 445 irreducible k-points): 9 s on 4 vCPUs (AMD EPYC).", "BoltzTraP2, band interpolation and search for valleys (12 atoms, 9 bands, 445 irreducible k-points): 6 s on 4 vCPUs (AMD EPYC).", "Together these used 7.1 vCPU-hours."]}}